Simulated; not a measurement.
{"material": "amorphous Ge₃₂Se₄₄S₂₄", "family": "infrared chalcogenide glasses", "design": {"base": "Se", "second": "Ge", "second_percent": 32, "third": "S", "third_percent": 24, "fourth": null, "fourth_percent": 0}, "nominal_atomic_percent": {"Ge": 32.0, "S": 24.0, "Se": 44.0}, "method": "One cell of this glass, which learned potentials quenched from the melt and DFT then relaxed. One cell's values scatter about the glass's. The melts were cooled under a load, which was chosen to bring six trial glasses near their measured densities. So fast a quench leaves more disorder than a real glass has, and the composition may really crystallise or unmix. VASP then calculated the cells in r²SCAN+rVV10 at one k-point, without spin. A cell counts as relaxed if no force is over 0.15 eV/Å. A learned potential proposes how the ions follow a strain or a field, and directions in which it slides are pinned. That can leave one cell's modulus a fifth too high. The moduli are Voigt's averages, an upper bound. Neighbours are counted within 0.4 Å of the sum of their covalent radii but not across four-membered rings, and their means are over the atoms. The mean bond length averages each kind of bond's median. The formation energy is from the elements' crystals and molecules, whose runs had their own cutoff and k-meshes, with no correction. The electrons' responses are plain r²SCAN's. The spectrum is of independent electrons on a finer mesh, with the empty bands raised by HSE06's shift. Tauc's line is fitted where α is 100,000 to 400,000 per cm. The index is at 1550 nm, from that spectrum alone. The index leaves out the defects' absorption, below the Tauc gap or under 0.25 eV in r²SCAN. A nearly gapless cell's index can be a fifth from the others'.", "check_against_measurements": {"summary": "Against measurements on chalcogenide films and glasses, this method's mean error, and its root-mean-square error in a change, were: density 3% low and 4% (32 cases, and 1 with no value); Young's modulus 14% low and 20% (32 cases); index 7% high and 11% (18 cases); dielectric constant κ 4% high and 24% (8 cases, and 2 with no value); Tauc gap 22% low and 29% (27 cases). Over amorphous materials of all sorts, they were 1% high and 2% for 50 bond lengths, and 1% high and 13% for 53 coordination numbers. Between like materials the Tauc gap did no better than predicting no change. There were too few cases to judge dielectric constant κ. No formation energy or thermal conductivity was compared.", "properties": {"density": {"bar": "met", "least_change_taken_as_resolved": "10%"}, "Young's modulus": {"bar": "missed, with an error in a change of 20%, against a bar of 13% and 44% for predicting no change", "least_change_taken_as_resolved": "22%"}, "refractive index": {"bar": "missed, with an error in a change of 11%, against a bar of 3.5% and 22% for predicting no change", "least_change_taken_as_resolved": "13%"}, "mean bond length": {"bar": "missed, with an error in a change of 2.7% among films, against a bar of 2% and 22% for predicting no change", "least_change_taken_as_resolved": "4%"}, "mean coordination number": {"bar": "missed, with an error in a change of 13% (15% among films), against a bar of 10% and 69% for predicting no change", "least_change_taken_as_resolved": "17%"}}, "failed": {"Tauc gap, between like materials": "an error in a change of 29%, against a bar of 9% and 24% for predicting no change"}}, "atoms_in_the_cell": {"Ge": 32, "S": 24, "Se": 44}, "density_g_per_cm3": 3.727, "youngs_modulus_gpa": 19.187, "mean_coordination": 2.64, "mean_bond_length_angstrom": 2.329, "formation_energy_ev_per_atom": -0.227, "bulk_modulus_gpa": 13.183, "shear_modulus_gpa": 7.629, "failures": [], "structure_from_the_learned_potential": {"cubic_cell_side_angstrom": 14.108, "positions_angstrom": {"Ge": [[3.31, 9.45, 13.142], [6.148, 2.549, 3.283], [11.885, 10.78, 10.524], [9.249, 6.254, 12.578], [0.839, 7.411, 0.953], [6.406, 13.932, 7.333], [3.07, 6.821, 9.033], [8.26, 10.871, 2.629], [12.469, 4.478, 5.194], [7.161, 13.405, 3.971], [1.146, 9.696, 10.217], [12.115, 6.186, 13.501], [12.23, 0.136, 0.647], [5.822, 7.497, 6.927], [6.405, 5.325, 4.358], [13.201, 10.161, 7.263], [0.497, 1.973, 6.34], [6.435, 6.477, 10.309], [2.077, 10.52, 2.235], [8.75, 0.853, 12.21], [9.515, 11.38, 13.441], [5.721, 1.559, 0.101], [12.066, 7.376, 5.322], [0.031, 1.727, 9.769], [0.577, 0.763, 12.46], [7.016, 9.074, 12.735], [12.384, 1.398, 3.317], [3.847, 2.142, 12.012], [2.745, 3.354, 8.664], [8.379, 8.105, 4.903], [9.944, 0.098, 9.622], [0.164, 12.226, 4.657]], "S": [[10.26, 10.025, 11.855], [7.675, 5.079, 11.551], [11.67, 5.753, 6.845], [10.151, 10.784, 1.36], [0.906, 3.774, 9.796], [1.976, 2.301, 13.225], [7.396, 9.032, 6.679], [3.157, 5.184, 7.499], [8.201, 13.341, 10.746], [8.5, 7.899, 13.886], [0.523, 3.978, 5.427], [8.468, 5.876, 5.064], [7.288, 11.267, 13.19], [4.453, 2.641, 9.89], [11.451, 13.592, 2.651], [13.704, 10.259, 11.724], [5.191, 8.472, 13.858], [7.604, 12.135, 7.904], [5.417, 13.634, 5.352], [13.003, 1.517, 7.831], [0.039, 13.351, 14.023], [12.879, 1.798, 11.623], [2.756, 11.238, 0.249], [3.358, 11.737, 3.578]], "Se": [[6.583, 4.584, 2.128], [8.886, 11.93, 4.665], [11.512, 9.312, 8.674], [12.412, 6.011, 3.432], [4.603, 1.164, 2.161], [10.52, 9.1, 4.943], [5.461, 3.382, 5.37], [7.779, 1.759, 7.385], [0.889, 5.05, 1.167], [12.398, 12.073, 6.032], [4.854, 7.007, 4.821], [0.827, 7.423, 9.522], [0.448, 0.62, 4.253], [13.93, 11.223, 2.556], [8.196, 1.378, 3.51], [2.244, 8.208, 2.672], [1.768, 7.715, 12.915], [12.635, 2.425, 1.197], [14.074, 8.544, 5.781], [7.264, 8.75, 2.916], [11.238, 6.708, 11.353], [4.184, 6.271, 11.06], [9.807, 2.279, 10.674], [7.224, 8.71, 10.407], [1.494, 14.075, 10.424], [12.012, 12.996, 9.646], [4.922, 0.091, 12.537], [8.104, 1.374, 0.306], [4.732, 13.555, 8.953], [5.072, 3.65, 13.343], [11.125, 2.542, 4.932], [10.704, 13.514, 12.979], [2.622, 1.501, 7.147], [6.818, 5.682, 8.128], [10.228, 4.969, 0.205], [9.692, 0.414, 7.31], [6.522, 12.337, 1.973], [4.027, 8.654, 7.916], [2.282, 11.561, 5.522], [14.065, 4.887, 13.126], [0.894, 11.2, 8.389], [3.312, 10.397, 10.962], [12.657, 8.083, 0.779], [5.706, 11.372, 8.854]]}}, "structure_relaxed_by_dft": {"cubic_cell_side_angstrom": 14.303, "positions_angstrom": {"Ge": [[3.242, 9.69, 13.284], [6.333, 2.511, 3.313], [11.973, 10.829, 10.663], [9.354, 6.252, 12.774], [0.842, 7.662, 0.915], [6.538, 14.088, 7.324], [3.189, 6.865, 9.161], [8.421, 10.961, 2.593], [12.561, 4.494, 5.439], [7.322, 13.539, 3.944], [1.14, 9.786, 10.32], [12.235, 6.226, 13.871], [12.302, 1.171, 0.47], [5.936, 7.583, 7.012], [6.57, 5.341, 4.433], [13.344, 10.311, 7.354], [0.511, 1.943, 6.494], [6.541, 6.529, 10.445], [1.937, 10.891, 2.169], [8.971, 0.414, 12.454], [9.632, 11.37, 13.566], [5.864, 1.506, 0.029], [12.183, 7.445, 5.408], [0.151, 1.719, 9.908], [0.659, 1.026, 12.696], [6.992, 9.125, 12.922], [12.47, 1.604, 3.51], [4.01, 2.233, 12.085], [2.871, 3.373, 8.726], [8.479, 8.213, 4.957], [9.99, 14.192, 9.819], [0.114, 12.498, 4.743]], "S": [[10.386, 9.969, 11.987], [7.937, 5.097, 11.487], [11.787, 5.902, 7.011], [10.218, 10.599, 1.291], [1.002, 3.787, 9.795], [2.135, 2.666, 13.178], [7.504, 9.131, 6.762], [3.281, 5.252, 7.603], [8.197, 13.329, 10.839], [8.38, 7.804, 14.064], [0.432, 4.013, 5.729], [8.606, 5.977, 5.15], [7.381, 11.287, 13.38], [4.605, 2.658, 9.943], [11.554, 14.268, 2.429], [13.812, 10.191, 11.8], [5.103, 8.688, 14.054], [7.712, 12.282, 7.931], [5.561, 13.796, 5.317], [13.308, 1.317, 8.017], [0.049, 14.227, 0.16], [13.151, 1.946, 11.687], [2.543, 11.506, 0.106], [3.283, 12.027, 3.549]], "Se": [[6.753, 4.585, 2.205], [9.073, 12.076, 4.602], [11.631, 9.447, 8.734], [12.565, 5.972, 3.597], [4.764, 1.182, 2.135], [10.64, 9.181, 4.995], [5.673, 3.363, 5.431], [8.038, 1.641, 7.378], [1.135, 5.347, 1.17], [12.563, 12.244, 6.16], [5.001, 7.024, 4.889], [0.936, 7.49, 9.614], [0.384, 0.654, 4.42], [14.019, 11.677, 2.563], [8.365, 1.332, 3.528], [2.167, 8.58, 2.635], [1.699, 7.95, 13.033], [13.221, 3.094, 1.962], [14.163, 8.692, 5.831], [7.276, 8.92, 3.046], [11.426, 6.712, 11.68], [4.276, 6.268, 11.195], [9.923, 1.987, 10.965], [7.16, 8.811, 10.587], [1.595, 0.01, 10.724], [12.121, 13.084, 9.949], [4.867, 0.096, 12.706], [8.187, 1.101, 0.268], [4.858, 13.755, 8.982], [5.405, 3.627, 13.406], [11.245, 2.546, 5.317], [10.766, 13.434, 13.423], [2.711, 1.55, 7.203], [6.954, 5.803, 8.234], [10.289, 5.037, 0.311], [9.851, 0.173, 7.471], [6.672, 12.445, 1.947], [4.124, 8.709, 8.014], [2.248, 11.693, 5.482], [14.223, 4.947, 13.501], [0.869, 11.301, 8.496], [3.308, 10.518, 11.049], [12.803, 8.154, 0.902], [5.672, 11.53, 8.615]]}}, "run_times": ["melt and quench on a learned NEP in LAMMPS, and an anneal on PET-MAD-S 1.6, 6 runs (100 atoms): 1,311 to 1,433 s each on 4 vCPUs (AMD EPYC).", "r²SCAN+rVV10 relaxation in VASP, 6 runs (100 atoms): 354 to 2,252 s each on 16 vCPUs (AMD EPYC).", "r²SCAN response to a field in VASP, 4 runs (100 atoms): 1,121 to 2,843 s each on 16 vCPUs (AMD EPYC, Intel Xeon).", "r²SCAN+rVV10 force constants in VASP, 4 runs (100 atoms): 623 to 1,153 s each on 16 vCPUs (AMD EPYC).", "r²SCAN+rVV10 elastic constants in VASP, 6 runs (100 atoms): 820 to 1,438 s each on 16 vCPUs (AMD EPYC, Intel Xeon).", "HSE06 levels in VASP, 4 runs (100 atoms): 176 to 240 s each on 16 vCPUs (AMD EPYC, Intel Xeon).", "r²SCAN optical spectrum in VASP, 4 runs (100 atoms): 501 to 1,292 s each on 16 vCPUs (AMD EPYC, Intel Xeon)."]}